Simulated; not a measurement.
{"formula": "Ba3Er2P4S16", "space_group": "Pbcn", "property": "relaxed structure and ground state", "method": {"name": "BLYP", "program": "our DFT code", "in_general": "The crystal is relaxed with density functional theory in our DFT code, a plane-wave PAW code, using BLYP, a GGA functional, with spin. DFT starts from a learned potential's guess (PET-MAD or PET-OMat) where that lies near the starting structure, and from the starting structure too where the guess goes far. A few collinear magnetic orders are tried wherever a moment survives, and the relaxation keeps the starting symmetry unless such an order lowers it. All this is at 0 K, for perfectly ordered crystals, without zero-point energy, spin–orbit coupling, a Hubbard U or long-range dispersion forces.", "caveats": ["Holding 4f in the core can leave false steps in formation energy against La and Lu, which keep it in the valence. We haven't measured them in BLYP. A frozen 4f shell overstates the lanthanides' contraction. In our r²SCAN tests against measured cells, insulators' volumes were typically 2% too large with Pr or Nd and 1 to 2% too small with Dy to Tm, against 0.5% too large with Y, La or Lu.", "Our PAW files hold the 4f electrons of Er in the core, as those of a trivalent ion, so its 4f moments and levels are left out unless a method treats that shell by name."]}, "notes": ["Er is calculated as trivalent, with its 4f electrons held in the core, so their moment and levels are left out. Its PAW file is pslibrary's, regenerated by Quantum ESPRESSO 7.5's atomic code with an added f projector that was set by agreement with VASP.", "Holding 4f in the core can leave false steps in formation energy against La and Lu, which keep it in the valence. We haven't measured them in BLYP. A frozen 4f shell overstates the lanthanides' contraction. In our r²SCAN tests against measured cells, insulators' volumes were typically 2% too large with Pr or Nd and 1 to 2% too small with Dy to Tm, against 0.5% too large with Y, La or Lu."], "structure": {"cell": {"a": 19.958, "b": 10.662, "c": 13.024}, "sites": [["Ba", "4c", 0, 0.1125, 0.25], ["Ba", "8d", 0.2246, 0.208, 0.5954], ["Er", "8d", 0.0731, 0.3728, 0.8865], ["P", "8d", 0.101, 0.493, 0.1408], ["P", "8d", 0.131, 0.0686, 0.9474], ["S", "8d", 0.0178, 0.3867, 0.0968], ["S", "8d", 0.0336, 0.1246, 0.9128], ["S", "8d", 0.067, 0.3259, 0.6707], ["S", "8d", 0.1487, 0.0717, 0.106], ["S", "8d", 0.1488, 0.1058, 0.3879], ["S", "8d", 0.1482, 0.4348, 0.2703], ["S", "8d", 0.1644, 0.4982, 0.5157], ["S", "8d", 0.1886, 0.2147, 0.8819]], "relaxed_in": "BLYP", "starting_structure": "a measured one from the Crystallography Open Database", "before_relaxation": {"space_group": "Pbcn", "cell": {"a": 19.078, "b": 10.241, "c": 12.568}, "sites": [["Ba", "4c", 0, 0.1194, 0.25], ["Ba", "8d", 0.2274, 0.2111, 0.6118], ["Er", "8d", 0.0734, 0.3715, 0.8872], ["P", "8d", 0.1023, 0.4947, 0.1401], ["P", "8d", 0.1311, 0.062, 0.9516], ["S", "8d", 0.0155, 0.3874, 0.0987], ["S", "8d", 0.0315, 0.1196, 0.9151], ["S", "8d", 0.0689, 0.3196, 0.6696], ["S", "8d", 0.1469, 0.0697, 0.1135], ["S", "8d", 0.15, 0.1176, 0.3943], ["S", "8d", 0.1518, 0.4326, 0.2702], ["S", "8d", 0.1676, 0.4948, 0.5137], ["S", "8d", 0.192, 0.2083, 0.8853]]}}, "values": {"volume_Å3_per_atom": 27.71, "density_g_per_cm3": 3.32, "formation_energy_eV_per_atom": -1.187, "band_gap_eV": 2.38, "least_direct_gap_eV": 2.38, "magnetic_order_without_4f_moments": "none"}, "measured": ["The calculation began from the structure of COD 4000671 (Klawitter et al., Chemistry of Materials, 2005, doi:10.1021/cm051860n)."], "notes_on_the_results": {"notes": ["Relaxed Ba₃Er₂P₄S₁₆: space group Pbcn, 100 atoms in the primitive cell, 27.71 Å³ per atom, 3.32 g/cm³", "Neighbours: Ba1 has 8 S at 3.37 to 3.56 Å [distorted BaS₈ cube]. Ba2 has 9 S at 3.28 to 3.80 Å. Er has 8 S at 2.78 to 3.15 Å. P1 and P2 have 4 S at 2.03 to 2.12 Å. S1 and S3 have 1 P at 2.08 to 2.09 Å, 2 Er at 2.86 to 3.15 Å and 1 Ba at 3.53 to 3.56 Å. S2 and S6 have 1 P at 2.03 to 2.08 Å, 1 Er at 2.78 to 2.96 Å and 1 Ba at 3.37 to 3.73 Å. S4 has 1 P at 2.10 Å and 3 Ba (1 at 3.35, 1 at 3.45 and 1 at 3.54 Å). S5 has 1 P at 2.05 Å and 2 Ba at 3.28 and 3.47 Å. S7 has 1 P at 2.07 Å, 1 Er at 2.84 Å and 2 Ba at 3.31 and 3.48 Å. S8 has 1 P at 2.12 Å, 1 Er at 2.86 Å and 2 Ba at 3.38 and 3.80 Å. The shortest Ba–P distance is 3.99 Å.", "Formation energy: −1.187 eV per atom, from bcc Ba (space group Im-3m), hcp Er (space group P6_3/mmc), black P (space group Cmce; measured enthalpies usually start from red P or else from white P, which lies higher) and orthorhombic S₈ (space group Fddd).", "Magnetism: no moments survive from a start with parallel spins. Er's 4f moment is left out, since its 4f electrons are held in the core.", "Band gap (BLYP): 2.38 eV, direct, at a point near k = (0, 0, 0.11). Here k is in the reciprocal axes of the conventional cell."]}, "run_times": {"this_calculation": ["The learned potential PET-OMat, first guess at the structure, which DFT may not use (100 atoms): 16 s on 4 vCPUs (AMD EPYC).", "Our DFT code, BLYP single point, 2 runs (100 atoms): 2.4 min (18 k-points) and 4.1 min (4 k-points, spin-polarised) on 16 vCPUs (Intel Xeon).", "Our DFT code, BLYP relaxation (100 atoms, 4 k-points, 11 steps): 23 min on 16 vCPUs (Intel Xeon).", "Our DFT code, BLYP single point with band energies, 3 runs (100 atoms, 4 k-points): from 2.2 min (bands at 5 k-points) to 9.6 min (bands at 19 k-points) on 16 vCPUs (Intel Xeon), summing to 15 min.", "Together these used 12 vCPU-hours."]}}